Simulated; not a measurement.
{"material": "A free film of rutile (P4₂/mnm) SnO2 with (100) faces, 6 layers of cations thick, in a 2×1 cell, at its crystal's own lattice, with 1 × (NH3 taken up) on each face of the cell", "series": ["A free film of rutile (P4₂/mnm) SnO2 with (100) faces, 6 layers of cations thick, in a 2×1 cell, at its crystal's own lattice, with both faces ended alike. What changes is the ending.", "A free film of rutile (P4₂/mnm) SnO2 with (100) faces, 6 layers of cations thick, in a 2×1 cell, at its crystal's own lattice, with n × (NH3 taken up) on each face of the cell. What changes is the number n."], "method": "Plane-wave PAW DFT in VASP 6.6.1, with static nuclei and a 600 eV cutoff, on a neutral periodic film of Sn12O24H6N2 with 14 Å of vacuum and a dipole correction. It was cut from the crystal's r²SCAN+rVV10 structure (indexed on a cell of 4.748, 4.748 and 3.201 Å at 90.0°, 90.0° and 90.0°), with a face of 6.401 × 4.748 Å at 90.0°. Energies are on a 2×3 k-mesh that is shifted off Γ. Levels are on a 3×4 one with Γ, which can miss a band's edge, and so are HSE06's energies, as differences from r²SCAN+rVV10's. One-shot HSE06 is HSE06's energy and levels on r²SCAN+rVV10's orbitals, without self-consistency. There is no vibrational energy, substrate or electrode. The learned potential PET-MAD, with an electrostatic term of ours, relaxed 483 arrangements of a face on 1 cut of the crystal, with the inside held, and then 12 whole films. With its steps, r²SCAN+rVV10 relaxed 1 structure. No larger cell was searched, and no other phase unless the film fell into it. Its cations were cut only as they can be in the face's smallest cell. Every atom was free, with no symmetry. The other functionals' values are single points on that structure and on its crystal's. By our own marks, a film keeps its phase if at most a twentieth of its middle layers' bonds break, as few are new, and as vectors they lie within 0.35 Å of the crystal's on average. A bond that moves by over 1.2 Å counts as broken.", "known_errors": ["r²SCAN+rVV10's adsorption energies of water, with no vibrations, against 10 heats measured on oxides' powders: 39% off on average (our mark is 25%), and 10 are too large in size; the changes between them are 59% off (mark 50%), and 26 of 33 go the right way. This missed our marks.", "r²SCAN+rVV10's adsorption energies of water and ammonia, with no vibrations, against 6 from thermal desorption off single faces of TiO2 and MgO: 24% off on average (our mark is 25%), and 5 are too large in size; the changes between them are 40% off (mark 50%), and 6 of 6 go the right way. This met our marks.", "r²SCAN+rVV10's surface energies with water, against 7 measured on powders: 62% off on average (our mark is 25%), and 0 are too large in size; the changes between them are 92% off (mark 50%), and 13 of 17 go the right way. This missed our marks.", "The crystals' ionisation energies in HSE06, one-shot or self-consistent, against 9 from photoemission on oxides and GaN: 7% off on average (our mark is 10%), and 3 are too large in size; the changes between them are 71% off (mark 50%), and 24 of 27 go the right way. This missed our marks.", "A search with twice the effort, from another seed, found a lower form, by over 0.02 J/m², in 3 of 34 films with an ending or moved ions that keep their phase. The largest gain was 0.09 J/m², or 8% of their mean surface energy.", "The records give the forms so found, but a film with no such start may have missed as much.", "With hydrogen on the faces, the levels depend on which of several nearly tied arrangements is lowest. In 33 of our first 94 watered films with several forms, those within 0.1 eV of each other differed by over 0.5 eV in the vacuum's step, and by up to 1.9 eV, or 30% of an ionisation energy.", "In PBEsol, Quantum ESPRESSO's energies for each area differ from VASP's by 1.1% on average, in 82 of our bare films.", "On average over the 16 of our bare SnO2 films that had both, one-shot HSE06 differs from self-consistent HSE06 by 1.1% in the energy for each area, +0.05 eV (+0.6%) in the ionisation energy and +0.01 eV (+0.5%) in the gap."], "thickness_at_the_crystal's_density_nm": 1.42, "r²SCAN+rVV10_phase": "Of the 36 bonds that its middle has as cut, it has broken 0, and it has made 0 new. As vectors they lie 0.02 Å from the crystal's. The coordination there is 6.0. So it keeps its phase.", "energies": {"about": "The film's energy over that of its crystal and the gases, for the area of its two faces, so it's their mean. The cell takes up 2 NH3, as free molecules at 0 K.", "surface_energy_J_per_m2": {"r²SCAN+rVV10": 0.702, "r²SCAN": 0.572, "PBEsol": 0.393, "LDA": 0.417, "one-shot HSE06": 0.545, "spread_as_percent_of_the_main_value": 44}, "the_compound's_usual_phase": "rutile (P4₂/mnm)", "the_film's_energy_over_that_phase's_crystal_and_the_gases_meV_per_cation": {"r²SCAN+rVV10": 221.8, "r²SCAN": 180.8, "PBEsol": 124.3, "LDA": 131.8, "one-shot HSE06": 172.4}, "coverage": "3.29 × (NH3 taken up) per nm²", "energy_of_the_change_from_the_bare_film_eV": {"for": "each (NH3 taken up)", "r²SCAN+rVV10": -1.859, "r²SCAN": -1.671, "PBEsol": -1.658, "LDA": -2.124, "one-shot HSE06": -1.514, "methods_agree_on_the_sign": "yes"}}, "r²SCAN+rVV10_stress": {"about": "The film's stress beyond its crystal's, as the mean of its two faces. It's positive where a face would shrink, and x is along the cell's first axis.", "surface_stress_N_per_m": {"xx": 3.48, "yy": -0.31, "xy": 0.0}}, "levels_eV": {"the_top's_vacuum_over_the_bottom's": {"r²SCAN+rVV10": 0.0, "r²SCAN": 0.0, "PBEsol": 0.0, "LDA": 0.0}, "about_the_edges": "Against the vacuum beside each face. The film's own edges are its last filled and first empty levels, wherever in the film they lie. The crystal's edges are those of the bulk, placed by the mean potential at the middle layers' cations, so they leave out surface states and confinement.", "the_film's_own_edges": {"r²SCAN+rVV10": {"top": {"ionisation_energy": 6.36, "electron_affinity": 4.2}, "bottom": {"ionisation_energy": 6.36, "electron_affinity": 4.2}, "gap": 2.16}, "one-shot HSE06": {"top": {"ionisation_energy": 7.23, "electron_affinity": 4.0}, "bottom": {"ionisation_energy": 7.23, "electron_affinity": 4.0}, "gap": 3.23}}, "the_crystal's_edges": {"r²SCAN+rVV10": {"top": {"ionisation_energy": 6.29, "electron_affinity": 4.51}, "bottom": {"ionisation_energy": 6.29, "electron_affinity": 4.51}, "gap": 1.78}, "one-shot HSE06": {"top": {"ionisation_energy": 7.16, "electron_affinity": 4.29}, "bottom": {"ionisation_energy": 7.16, "electron_affinity": 4.3}, "gap": 2.87}}, "change_in_the_crystal's_ionisation_energy_from_the_bare_film_as_the_faces'_mean": {"r²SCAN+rVV10": -2.07, "one-shot HSE06": -2.07, "methods_agree_on_the_sign": "yes"}}, "r²SCAN+rVV10_structure": {"about": "Coordinations are Hoppe's effective ones, with their weighted bond lengths. An anion's charge is Bader's, with its hydrogens'. A face's anions are those down to 1.2 Å under its outer layer of cations.", "space_group_within_0.05_A": "P2_1", "its_cut_leaves_two_like_faces": true, "the_crystal": {"coordination": 6.0, "bond_A": 2.061, "bader_charge_e": 2.6, "anions": ["8 O on 3 cations at 2.06 Å, -1.30 e"]}, "layers_of_cations_from_the_top": {"coordination": [5.4, 6.0, 6.0, 6.0, 6.0, 5.4], "bond_A": [2.07, 2.06, 2.06, 2.06, 2.06, 2.07], "bader_charge_e": [2.48, 2.59, 2.6, 2.6, 2.59, 2.48]}, "spacings_between_them_A": [2.401, 2.373, 2.372, 2.373, 2.401], "their_changes_from_the_crystal's_percent": [1.2, 0.0, -0.1, 0.0, 1.2], "each_face's_anions_and_any_foreign_ones_inside": {"top": ["1 NH3 on 1 cation at 2.22 Å, +0.14 e", "2 O on 2 cations at 2.03 Å, -1.24 e", "2 O on 3 cations at 2.09 Å, -1.29 e"], "bottom": ["1 NH3 on 1 cation at 2.22 Å, +0.14 e", "2 O on 2 cations at 2.03 Å, -1.24 e", "2 O on 3 cations at 2.09 Å, -1.29 e"]}, "cell_A": [[6.401, 0.0, 0.0], [0.0, 4.748, 0.0], [0.0, 0.0, 30.9]], "fractional_positions": {"H": "0.2499 0.7746 0.7728; 0.3782 0.9895 0.7394; 0.1216 0.9895 0.7394; 0.6282 0.4895 0.2606; 0.3715 0.4895 0.2606; 0.4999 0.2747 0.2272", "N": "0.2499 0.8590 0.7426; 0.4999 0.3590 0.2574", "O": "0.5031 0.3407 0.7253; 0.9968 0.3406 0.7253; 0.9933 0.7169 0.6647; 0.5065 0.7169 0.6647; 0.2499 0.2052 0.6457; 0.7499 0.2036 0.6425; 0.2499 0.8028 0.5862; 0.7500 0.8056 0.5855; 0.4988 0.3048 0.5678; 0.0010 0.3049 0.5678; 0.4998 0.6974 0.5089; 0.0000 0.6979 0.5088; 0.7498 0.1979 0.4912; 0.2500 0.1974 0.4910; 0.7488 0.8049 0.4322; 0.2510 0.8048 0.4322; 0.9998 0.3056 0.4145; 0.4999 0.3028 0.4138; 0.9999 0.7036 0.3575; 0.4999 0.7052 0.3543; 0.2433 0.2169 0.3353; 0.7564 0.2169 0.3353; 0.7530 0.8406 0.2747; 0.2467 0.8407 0.2747", "Sn": "0.2499 0.5132 0.6944; 0.7499 0.4766 0.6914; 0.0013 0.0018 0.6152; 0.4985 0.0018 0.6152; 0.7500 0.5013 0.5385; 0.2498 0.5014 0.5382; 0.5000 0.0014 0.4618; 0.9998 0.0013 0.4614; 0.2512 0.5018 0.3848; 0.7485 0.5018 0.3848; 0.9999 0.9766 0.3086; 0.4999 0.0132 0.3056"}}, "run_times": ["a crystal's r²SCAN+rVV10 relaxation in VASP, with steps from PET-MAD (6 atoms): 398 s on 16 vCPUs (AMD EPYC).", "a search of the faces with the learned potential PET-MAD, 5 runs (18 to 44 atoms): 106 to 299 s each on 16 vCPUs (AMD EPYC, Intel Xeon).", "a film's r²SCAN+rVV10 relaxation in VASP, with steps from PET-MAD, 2 runs (18 to 44 atoms): 778 to 971 s each on 16 vCPUs (AMD EPYC).", "relaxations with the learned potential PET-MAD (44 atoms): 54 s on 8 vCPUs (Intel Xeon).", "a film's single points in VASP, in r²SCAN+rVV10, r²SCAN, PBEsol and the LDA, with Bader's charges by critic2, 2 runs (18 to 44 atoms): 473 to 1,688 s each on 16 vCPUs (AMD EPYC, Intel Xeon).", "a film's one-shot HSE06 single point in VASP, after one in r²SCAN+rVV10, 2 runs (18 to 44 atoms): 584 to 1,278 s each on 16 vCPUs (AMD EPYC).", "a crystal's single points in VASP, in r²SCAN+rVV10, r²SCAN, PBEsol and the LDA, with Bader's charges by critic2, 2 runs (6 to 12 atoms): 265 to 323 s each on 16 vCPUs (AMD EPYC, Intel Xeon).", "a crystal's one-shot HSE06 single point in VASP, after one in r²SCAN+rVV10, 3 runs (6 to 12 atoms): 343 to 631 s each on 16 vCPUs (AMD EPYC).", "a crystal's single points in VASP, in r²SCAN+rVV10, r²SCAN, PBEsol and the LDA, with Bader's charges by critic2 (6 atoms): 162 s on 8 vCPUs (AMD EPYC).", "a molecule's r²SCAN+rVV10 relaxation in VASP, and its single points in the other functionals (4 atoms): 344 s on 16 vCPUs (Intel Xeon)."]}